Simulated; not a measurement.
{"formula": "Ca2NiRh3Ga4", "space_group": "P-4m2", "property": "plasma frequency and Fermi velocity", "method": {"name": "r²SCAN", "program": "The DFT code and BoltzTraP2 26.3.1", "known_error": "In our tests on 28 metals, its plasma frequencies missed the measured ones by 13% in the median and were mostly too high, most of all in the magnets Fe and FeSn, at 1.7 and 2.6 times the measured."}, "notes": ["BoltzTraP2 interpolated the bands from 288 irreducible k-points. The sums over the Fermi surface are at 300 K, without spin–orbit coupling. The plasma frequency is Drude's, unscreened. All electrons are taken to have one mean free path λ, which isn't calculated. Correlations that make electrons heavier are left out."], "structure": {"cell": {"a": 4.154, "c": 10.205}, "sites": [["Ca", "2g", 0, 0.5, 0.2435], ["Ni", "1a", 0, 0, 0], ["Rh", "1b", 0.5, 0.5, 0], ["Rh", "2g", 0, 0.5, 0.6339], ["Ga", "1c", 0.5, 0.5, 0.5], ["Ga", "1d", 0, 0, 0.5], ["Ga", "2g", 0, 0.5, 0.8766]], "relaxed_in": "r²SCAN", "starting_structure": "a calculated one from the Alexandria database"}, "values": {"plasma_frequency_eV": 4.13, "rms_fermi_velocity_1e5_m_per_s": 5.64, "resistivity_times_mean_free_path_1e-16_ohm_m2": 16.7, "lowest_plasma_frequency_eV": 3.35, "highest_plasma_frequency_eV": 4.47, "resistivity_times_mean_free_path_along_best_axis_1e-16_ohm_m2": 14.3, "resistivity_times_mean_free_path_along_worst_axis_1e-16_ohm_m2": 25.2}, "ground_state": {"method": "r²SCAN", "program": "dft", "energy_above_hull_meV_per_atom": 29, "magnetic_order": "none"}, "notes_on_the_results": {"notes": ["The plasma frequency is 4.47 eV in the ab plane and 3.35 along c, with a root mean square of 4.13. On their own k-mesh, these sums have 0.36 states per eV and atom at the Fermi level.", "The resistivity times λ is 14.3 × 10⁻¹⁶ Ω m² in the ab plane and 25.2 along c, with a harmonic mean of 16.7."]}, "run_times": {"this_property": ["r²SCAN single point with band energies (10 atoms, 256 k-points, bands at 50 k-points): 30 s on 4 vCPUs (AMD EPYC).", "r²SCAN single point with band energies, 4 runs (10 atoms, 256 k-points): from 17 s (bands at 126 k-points) to 27 s (bands at 320 k-points) on 16 vCPUs (AMD EPYC), summing to 89 s.", "BoltzTraP2, band interpolation and Boltzmann transport, 3 runs (10 atoms, 10 bands): from 7 s (126 irreducible k-points) to 8 s (288 irreducible k-points) on 4 vCPUs (AMD EPYC), summing to 23 s.", "Together these used 27 vCPU-minutes."]}}